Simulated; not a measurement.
{"material": "amorphous NbTaO₅ on Si", "family": "amorphous insulators on silicon, germanium and other cubic channels", "design": {"channel": "Si", "host": "Nb", "guest": "Ta", "share": 0.5, "nitrogen": 0}, "what": "one cell of amorphous NbTaO₅", "formula": "Nb14Ta14O70", "method": "Quenched from the melt with the learned potential PET-MAD, which also gave the vibrations, and relaxed with its cell in r²SCAN (our DFT code). The gap with vibrations is from one snapshot, so its difference from the gap at rest is noisy. A gap is at Γ. It passes over one filled level for every 20 anions, and up to as many empty ones that are spread over fewer than ten atoms. Our DFT code is version 0.2.0, and VASP is version 6.6.1, in our patched build r10. PET-MAD gives forces in two ways, as the gradient of its energy and by a quicker direct prediction, which needn't agree with it. This cell was quenched with the gradient, and the glasses in the method's own check against measurements with the direct forces. The optical permittivity is from r²SCAN in VASP.", "check_against_measurements": {"summary": "This method failed its check, against internal photoemission from one group on 12 channels and photoemission from seven groups on silicon. Between channels, a change in the insulator's conduction edge over the channel's valence edge was 0.68 eV off (root mean square), where 0.5 was allowed and predicting no change gives 0.70. A change of insulator was 0.69 eV off for electrons, against 0.64, and 0.87 for holes, against 0.92. Without silica, both were about twice as far off as predicting no change. Against internal photoemission, the conduction edges of insulators other than silica lay 0.5 eV too low on silicon, on average, and 0.5 eV too high on germanium. Barriers for holes were 0.7 eV too high on average, and Al₂O₃'s and HfO₂'s on silicon 0.9 to 2.3 eV too high. Nine of the alloy channels weren't compared, SiGe among them. The channel's gap, which the barrier for electrons subtracts, is unchecked, as are the density, the permittivity and the bonds.", "properties": {}}, "caveats": ["By our own rule, a cell is partly crystallised if its cations' strongest Bragg peak is over half a perfect crystal's. Glassy ones have 0.15 to 0.4 of it, and some lie between.", "The hybrid's gaps of these glasses can miss those of real films by about 2 eV either way. Silica's is 9.9 eV against a measured 8.9 (Afanas'ev and Stesmans, 2000)."], "quench_ps": 14.4, "partly_crystallised": false, "density_g_cm3": 5.336, "optical_permittivity_zz": 4.204, "gap_ev": {"r2scan": 3.642, "hse06": 4.682, "dielectric_dependent_pbe0": 5.336, "dielectric_dependent_pbe0_with_vibrations": 4.961}, "cations": {"Nb": {"anions_around": 5.643, "median_bond_angstrom": 1.96}, "Ta": {"anions_around": 5.429, "median_bond_angstrom": 1.94}}, "largest_force_left_ev_angstrom": 0.046, "structure_from_learned_potential": {"lattice_angstrom": [[11.57, 0.0, 0.0], [0.0, 11.57, 0.0], [0.0, 0.0, 11.57]], "sites_fractional": [["Nb", 0.9668, 0.0894, 0.3496], ["Nb", 0.5622, 0.9858, 0.2071], ["Nb", 0.0214, 0.1512, 0.8383], ["O", 0.7413, 0.3309, 0.2327], ["Ta", 0.1977, 0.5349, 0.4305], ["O", 0.1133, 0.4605, 0.5435], ["O", 0.2512, 0.8452, 0.7098], ["Nb", 0.5225, 0.0269, 0.8897], ["O", 0.0419, 0.5697, 0.0011], ["O", 0.8747, 0.366, 0.5756], ["O", 0.1177, 0.8593, 0.9423], ["O", 0.1553, 0.4236, 0.3032], ["O", 0.1208, 0.0642, 0.3667], ["Nb", 0.5151, 0.4979, 0.438], ["O", 0.7026, 0.9388, 0.1412], ["O", 0.4126, 0.3773, 0.1783], ["O", 0.5054, 0.8413, 0.2269], ["O", 0.4365, 0.7097, 0.6778], ["O", 0.3849, 0.0334, 0.2932], ["O", 0.5867, 0.1711, 0.8804], ["O", 0.4703, 0.8821, 0.5259], ["O", 0.2204, 0.4106, 0.0657], ["Nb", 0.0164, 0.1957, 0.0894], ["O", 0.0901, 0.0679, 0.9943], ["Ta", 0.6524, 0.3329, 0.8695], ["O", 0.5457, 0.1826, 0.2172], ["Ta", 0.2537, 0.3364, 0.2121], ["Ta", 0.0197, 0.4298, 0.6882], ["O", 0.864, 0.6873, 0.4756], ["O", 0.1027, 0.2767, 0.9212], ["O", 0.4437, 0.6398, 0.1278], ["O", 0.5069, 0.6531, 0.3903], ["O", 0.895, 0.0882, 0.7399], ["O", 0.6327, 0.8925, 0.9129], ["O", 0.0082, 0.2626, 0.7069], ["Ta", 0.8407, 0.5201, 0.5103], ["Ta", 0.467, 0.1783, 0.3743], ["O", 0.1089, 0.6393, 0.3358], ["O", 0.342, 0.8156, 0.9329], ["O", 0.2632, 0.5655, 0.9053], ["Ta", 0.3398, 0.7959, 0.5783], ["O", 0.6659, 0.7125, 0.1035], ["O", 0.3219, 0.2408, 0.3391], ["O", 0.9624, 0.0517, 0.1692], ["Ta", 0.5799, 0.0031, 0.5631], ["Nb", 0.5311, 0.5837, 0.7368], ["Ta", 0.7374, 0.8281, 0.0127], ["Ta", 0.8829, 0.3971, 0.2269], ["O", 0.879, 0.9133, 0.9924], ["O", 0.4824, 0.4995, 0.5914], ["Nb", 0.5622, 0.6743, 0.2282], ["O", 0.9637, 0.4563, 0.8466], ["O", 0.1696, 0.2087, 0.1566], ["O", 0.601, 0.3366, 0.0339], ["O", 0.4688, 0.1282, 0.5284], ["O", 0.8953, 0.9396, 0.3658], ["Ta", 0.8779, 0.5481, 0.9724], ["Ta", 0.1496, 0.7412, 0.2143], ["O", 0.7539, 0.2823, 0.7527], ["O", 0.9092, 0.1738, 0.9595], ["O", 0.0007, 0.7771, 0.1458], ["O", 0.2793, 0.7971, 0.3069], ["O", 0.9296, 0.5625, 0.6457], ["O", 0.1531, 0.9174, 0.1939], ["Nb", 0.7938, 0.8207, 0.4236], ["O", 0.5939, 0.5084, 0.2523], ["Ta", 0.2512, 0.9556, 0.3351], ["O", 0.973, 0.3592, 0.0886], ["O", 0.7547, 0.45, 0.9219], ["O", 0.2525, 0.9209, 0.4915], ["O", 0.3615, 0.032, 0.8604], ["O", 0.5014, 0.0208, 0.0536], ["O", 0.544, 0.4165, 0.795], ["O", 0.6719, 0.6221, 0.7101], ["O", 0.1628, 0.441, 0.765], ["O", 0.91, 0.4756, 0.3678], ["O", 0.822, 0.6948, 0.9409], ["Ta", 0.8374, 0.1986, 0.6351], ["Nb", 0.1346, 0.4519, 0.9324], ["Nb", 0.0228, 0.9219, 0.0643], ["O", 0.4964, 0.6264, 0.896], ["O", 0.9207, 0.1513, 0.4878], ["O", 0.2295, 0.6724, 0.1022], ["O", 0.6854, 0.5058, 0.4842], ["O", 0.9548, 0.2389, 0.2636], ["O", 0.5924, 0.0368, 0.3688], ["O", 0.5537, 0.9934, 0.721], ["Nb", 0.5713, 0.3466, 0.1872], ["Nb", 0.3615, 0.6649, 0.9809], ["O", 0.6994, 0.7623, 0.3172], ["Nb", 0.2332, 0.9268, 0.8454], ["O", 0.7075, 0.8911, 0.5375], ["O", 0.8448, 0.529, 0.1329], ["O", 0.3487, 0.48, 0.4008], ["O", 0.2625, 0.668, 0.513], ["O", 0.1329, 0.0419, 0.7816], ["O", 0.5364, 0.33, 0.385], ["O", 0.7064, 0.1236, 0.5795]]}, "structure_after_r2scan": {"lattice_angstrom": [[11.645, -0.119, 0.047], [-0.119, 11.506, 0.039], [0.047, 0.039, 11.508]], "sites_fractional": [["Nb", 0.9675, 0.09, 0.3487], ["Nb", 0.5632, 0.9878, 0.2077], ["Nb", 0.0205, 0.149, 0.8376], ["O", 0.7422, 0.3335, 0.2377], ["Ta", 0.1992, 0.5298, 0.4276], ["O", 0.1142, 0.4551, 0.5422], ["O", 0.2531, 0.8424, 0.7115], ["Nb", 0.5198, 0.0247, 0.8907], ["O", 0.044, 0.5763, 0.9971], ["O", 0.8712, 0.3658, 0.5766], ["O", 0.124, 0.8603, 0.9479], ["O", 0.1543, 0.4177, 0.3016], ["O", 0.1194, 0.0646, 0.3695], ["Nb", 0.5144, 0.4963, 0.4392], ["O", 0.7017, 0.9422, 0.1392], ["O", 0.4153, 0.3724, 0.1703], ["O", 0.5055, 0.8418, 0.2303], ["O", 0.4336, 0.704, 0.6767], ["O", 0.3852, 0.0312, 0.2944], ["O", 0.5869, 0.1684, 0.8816], ["O", 0.4681, 0.8805, 0.5241], ["O", 0.219, 0.4146, 0.0661], ["Nb", 0.0173, 0.201, 0.0868], ["O", 0.0871, 0.0694, 0.9911], ["Ta", 0.6556, 0.3324, 0.8704], ["O", 0.5466, 0.1815, 0.2192], ["Ta", 0.2561, 0.3355, 0.21], ["Ta", 0.0193, 0.4307, 0.6886], ["O", 0.8606, 0.6893, 0.4791], ["O", 0.1016, 0.2774, 0.9213], ["O", 0.4439, 0.6421, 0.1278], ["O", 0.5067, 0.653, 0.3937], ["O", 0.8948, 0.0855, 0.7401], ["O", 0.6325, 0.8942, 0.9128], ["O", 0.0077, 0.2621, 0.7052], ["Ta", 0.8386, 0.5203, 0.5112], ["Ta", 0.4642, 0.176, 0.375], ["O", 0.1102, 0.6342, 0.3345], ["O", 0.3492, 0.8199, 0.9307], ["O", 0.2644, 0.5702, 0.903], ["Ta", 0.3392, 0.7918, 0.5788], ["O", 0.6665, 0.714, 0.1034], ["O", 0.321, 0.2383, 0.3381], ["O", 0.9658, 0.0528, 0.1703], ["Ta", 0.578, 0.0028, 0.5628], ["Nb", 0.5303, 0.5808, 0.7371], ["Ta", 0.7374, 0.8307, 0.0114], ["Ta", 0.8842, 0.3987, 0.2281], ["O", 0.8821, 0.9134, 0.9959], ["O", 0.48, 0.4931, 0.5931], ["Nb", 0.5607, 0.6768, 0.2296], ["O", 0.9651, 0.4554, 0.8475], ["O", 0.1706, 0.2081, 0.1531], ["O", 0.6115, 0.3342, 0.0369], ["O", 0.4667, 0.127, 0.5304], ["O", 0.894, 0.94, 0.3656], ["Ta", 0.8798, 0.5519, 0.9726], ["Ta", 0.1502, 0.7393, 0.2131], ["O", 0.7563, 0.2795, 0.755], ["O", 0.9089, 0.1722, 0.9598], ["O", 0.0012, 0.7745, 0.1471], ["O", 0.2778, 0.7983, 0.3054], ["O", 0.9315, 0.5623, 0.6447], ["O", 0.151, 0.9188, 0.1961], ["Nb", 0.791, 0.8211, 0.426], ["O", 0.5906, 0.5095, 0.2512], ["Ta", 0.2488, 0.9563, 0.338], ["O", 0.9731, 0.3639, 0.085], ["O", 0.7578, 0.4533, 0.9188], ["O", 0.2497, 0.9175, 0.4936], ["O", 0.3591, 0.0373, 0.8627], ["O", 0.4992, 0.0212, 0.0562], ["O", 0.5464, 0.4137, 0.7978], ["O", 0.6695, 0.6206, 0.7036], ["O", 0.1621, 0.445, 0.7643], ["O", 0.9101, 0.4789, 0.3688], ["O", 0.8234, 0.6976, 0.9396], ["Ta", 0.838, 0.197, 0.6351], ["Nb", 0.134, 0.4561, 0.9319], ["Nb", 0.0251, 0.9226, 0.0682], ["O", 0.4992, 0.6268, 0.8965], ["O", 0.9194, 0.1528, 0.4867], ["O", 0.2327, 0.6743, 0.1012], ["O", 0.6839, 0.5049, 0.4825], ["O", 0.9545, 0.2412, 0.2602], ["O", 0.5905, 0.0384, 0.3716], ["O", 0.547, 0.9912, 0.7211], ["Nb", 0.5731, 0.3474, 0.1892], ["Nb", 0.3644, 0.6686, 0.9792], ["O", 0.6987, 0.7627, 0.3176], ["Nb", 0.2335, 0.9294, 0.8442], ["O", 0.7029, 0.8902, 0.5385], ["O", 0.8459, 0.5314, 0.1333], ["O", 0.3491, 0.477, 0.3954], ["O", 0.2629, 0.6637, 0.5108], ["O", 0.1314, 0.0397, 0.7798], ["O", 0.535, 0.3296, 0.3836], ["O", 0.7053, 0.123, 0.5811]]}, "run_times": ["r²SCAN and HSE06 on the channel's crystal in our DFT code (8 atoms): 26 s on 16 vCPUs (Intel Xeon).", "melt and quench of the insulator on the channel with PET-MAD, 10 runs (216 atoms): 1,036 to 6,922 s each on 16 vCPUs (AMD EPYC).", "r²SCAN relaxation of the stack in our DFT code, 10 runs (216 atoms): 163 to 424 s each on 16 vCPUs (AMD EPYC, Intel Xeon).", "melt, quench and vibrations of the glass with PET-MAD, on its energy's gradient, 6 runs (98 atoms): 2,170 to 2,388 s each on 4 vCPUs (Intel Xeon).", "r²SCAN relaxation of the glass in our DFT code, 6 runs (98 atoms): 150 to 991 s each on 16 vCPUs (AMD EPYC, Intel Xeon).", "levels of the glass in our DFT code, once with HSE06 and twice with dielectric-dependent PBE0, 6 runs (98 atoms): 234 to 386 s each on 16 vCPUs (AMD EPYC)."]}